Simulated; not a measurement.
{"formula": "(H3O)Na3(UO2)2(SeO3)4·H2O", "space_group": "P-1", "property": "refractive index and optical absorption", "method": {"name": "r²SCAN+rVV10 by independent particles, moved to HSE06's gap, without excitons, local fields, phonons or spin–orbit coupling", "program": "dft", "known_error": "In our tests on 54 crystals with direct gaps over 1.2 eV, it missed the refractive index measured below the gap by 3% on average, while Abbe numbers were about a quarter too high, and absorption near the edge was often only half the measured."}, "notes": ["Local fields would lower the index and the absorption most for light polarised perpendicular to its layers. In our tests on four layered semiconductors, that index less the one within the layers was 0.2 to 0.6 too high, so a large birefringence may be half the real one, and a small one many times too small or of the wrong sign. With an empty 5f shell, the real absorption can begin far under HSE06's gap. UO₃'s begins about 1 eV under it (Wei et al., Chem. Sci. 16, 6744, 2025), and uranyl salts absorb from 2.5 eV (Skrodzki et al., Sci. Rep. 8, 11629, 2018), though our HSE06 gives UO₂F₂ a gap of 5.0 eV. If p, d or f levels of uranium form a band edge, spin–orbit coupling mixes them, which can brighten a weak or forbidden transition, though not one that parity forbids, and can shrink the spread between polarisations. r²SCAN+rVV10 misplaces the f levels of uranium, so the transitions from or to them are unreliable.", "The onsets share the error of HSE06's gap.", "Coordinates of k are in the reciprocal axes of the conventional cell.", "The remaining notes are on the crystal's structure and ground state.", "Where empty 5f levels set the gap, that in r²SCAN+rVV10 can be far narrower than a hybrid functional's, and we haven't tested it against measurement.", "With spin–orbit coupling a gap in r²SCAN+rVV10 is usually too narrow, so it needn't be nearer the real one than the gap without."], "caution": "Some of these results are doubtful; see the notes after them.", "values": {"refractive_index_at_long_wavelengths": 1.8, "electronic_permittivity": 3.24, "refractive_index_at_589_nm": 1.84, "refractive_index_at_589_nm_by_polarisation": {"at 35° from b": 1.8, "at 40° from a": 1.85, "at 22° from c": 1.86}, "birefringence_at_long_wavelengths": 0.069, "birefringence_at_589_nm": 0.06, "abbe_number": 28, "onset_of_direct_absorption_at_1_per_μm_eV": 4.0, "onset_above_band_gap_eV": 0.11, "onset_of_direct_absorption_at_10_per_μm_eV": 4.2, "direct_absorption_at_589_nm_per_μm": 0, "efficiency_of_an_ideal_solar_cell_0.5_μm_thick_by_direct_absorption_percent": 0.0}, "structure": {"cell": {"a": 9.598, "b": 9.7, "c": 11.309, "alpha": 84.13, "beta": 65.2, "gamma": 63.03}, "sites": [["Na", "2i", 0.0992, 0.1235, 0.4779], ["Na", "2i", 0.2437, 0.427, 0.4796], ["Na", "2i", 0.3368, 0.7192, 0.4969], ["U", "2i", 0.165, 0.3443, 0.194], ["U", "2i", 0.3633, 0.8063, 0.8052], ["H", "2i", -0.0054, 0.325, 0.0264], ["H", "2i", 0.0446, 0.6997, 0.0969], ["H", "2i", 0.0855, 0.2771, 0.6715], ["H", "2i", 0.1521, 0.1844, 0.8988], ["H", "2i", 0.2759, 0.157, 0.6318], ["Se", "2i", 0.0547, 0.0043, 0.2355], ["Se", "2i", 0.2887, 0.6098, 0.2168], ["Se", "2i", 0.2967, 0.4575, 0.7678], ["Se", "2i", 0.4857, 0.941, 0.2005], ["O", "2i", 0.0221, 0.2472, 0.9587], ["O", "2i", 0.0418, 0.377, 0.3715], ["O", "2i", 0.0624, 0.9246, 0.6074], ["O", "2i", 0.072, 0.5446, 0.8472], ["O", "2i", 0.1119, 0.6218, 0.1977], ["O", "2i", 0.0946, 0.9363, 0.8273], ["O", "2i", 0.1462, 0.1274, 0.1714], ["O", "2i", 0.1959, 0.2238, 0.5949], ["O", "2i", 0.2058, 0.6714, 0.3736], ["O", "2i", 0.2875, 0.3222, 0.02], ["O", "2i", 0.3013, 0.8305, 0.9776], ["O", "2i", 0.3267, 0.587, 0.8332], ["O", "2i", 0.3259, 0.0812, 0.7942], ["O", "2i", 0.3424, 0.4929, 0.6126], ["O", "2i", 0.3629, 0.4108, 0.2277], ["O", "2i", 0.377, 0.8995, 0.344], ["O", "2i", 0.3942, 0.1435, 0.23], ["O", "2i", 0.4424, 0.7752, 0.629]], "relaxed_in": "r²SCAN+rVV10", "starting_structure": "a calculated one from the Materials Project"}, "ground_state": {"method": "r²SCAN+rVV10", "program": "dft", "energy_above_hull_meV_per_atom": 0, "magnetic_order": "none"}, "notes_on_the_results": {"notes": ["Every transition is moved up by 1.55 eV, which makes the least direct gap 3.89 eV, as in HSE06. That is also its band gap.", "The transition across r²SCAN+rVV10's least direct gap, at a point near k = (0.16, −0.24, 0.31), is forbidden or nearly so: its Kane energy 2|p|²/m is under 0.01 eV. No transition at that point up to 3.0 eV higher has a mean Kane energy of 1 eV.", "Some polarisation reaches 1 per μm at 3.98 eV, and at 4.34 eV all of them do, a spread of 0.36 eV. The first polarisation lies at 21° from a and the last nearly perpendicular to the ab plane, 90° apart.", "Up to 11 eV, the mean ε₂, smoothed by 0.1 eV, has peaks of 1.2 at 4.4 eV, 1.3 at 6.1 eV and 3.5 at 8.8 eV.", "Spin–orbit coupling, which is left out, narrows the least direct gap by 0.21 eV, and may move the onsets by as much.", "A uranyl group also absorbs light from about 2.5 eV (Skrodzki et al., 2018, Sci. Rep. 8, 11629), by an excitation within the group, which a band gap leaves out.", "The remaining notes are on the crystal's structure and ground state.", "The ground state's band edges weren't searched for again with spin–orbit coupling, so its gap with that may be too wide."]}, "run_times": {"this_property": ["HSE06 single point with band energies (64 atoms, 8 k-points, bands at 5 k-points): 8.4 min on 32 vCPUs (AMD EPYC).", "r²SCAN+rVV10 single point with independent-particle optics (64 atoms, 3×3×3 k-mesh, 464 bands, k·p interpolation between the k-points): 82 s on 16 vCPUs (AMD EPYC).", "r²SCAN+rVV10 single point with independent-particle optics (64 atoms, 3×3×3 k-mesh, 1 k-point for the optics, 137 empty bands): 91 s on 16 vCPUs (AMD EPYC).", "Together these used 5.2 vCPU-hours."]}}